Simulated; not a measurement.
{"formula": "Ca5Sn2Bi2", "space_group": "Cmce", "property": "Bader charges", "method": {"name": "r²SCAN+rVV10, with Bader's analysis of the density", "program": "our DFT code", "known_error": "In our tests on over 100 crystals, our DFT code's and VASP's mean charges of an element differed by 0.01 e in the median, and by about 0.3 e at most, in perchlorates, where our DFT code's match a calculation with all the electrons."}, "notes": ["A Bader charge is not an oxidation state: in a salt it's usually smaller, and in an alloy it also counts how the atoms share the space.", "Our own script averages the atoms' charges, and gives any maximum of the density on a bond between two like atoms of a non-metal or metalloid to those atoms.", "Electrons between the atoms, as in an electride, count as an atom's unless the density has a maximum there.", "The values leave out spin–orbit coupling."], "caution": "The crystal's structure or ground state is in some doubt; see the notes after the results.", "values": {"mean_charges_e": {"Ca": 1.37, "Sn": -1.56, "Bi": -1.87}, "mean_basin_volumes_Å3": {"Ca": 16.0, "Sn": 46.9, "Bi": 54.7}}, "structure": {"cell": {"a": 16.302, "b": 8.366, "c": 8.305}, "sites": [["Ca", "4a", 0, 0, 0], ["Ca", "16g", 0.1409, 0.1727, 0.3295], ["Sn", "8f", 0, 0.1194, 0.6203], ["Bi", "8d", 0.2009, 0, 0]], "relaxed_in": "r²SCAN+rVV10", "starting_structure": "a calculated one from the Alexandria database"}, "ground_state": {"method": "r²SCAN+rVV10", "program": "our DFT code", "energy_above_hull_meV_per_atom": 47, "magnetic_order": "ferromagnetic", "kind_of_order_is_decided_in_this_method": false}, "notes_on_the_results": {"notes": ["The remaining notes are on the crystal's structure and ground state.", "The magnetic order is undecided, since the lowest states are too close to rank with confidence. DFT often gives a metal weak moments that the real one lacks, so this one's may not be real.", "The moments vanish in a run with spin–orbit coupling, so the magnetic order that is given may exist only without it."]}, "run_times": {"this_property": ["Our DFT code, r²SCAN+rVV10 single point with Bader charges (18 atoms, 144 k-points, spin-polarised): 2.4 min on 16 vCPUs (Intel Xeon)."]}}